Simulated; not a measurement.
{"formula": "Hf2Ni3Si4", "space_group": "Cmce", "property": "surface energy and work function", "of": {"face": "(0 1 0)", "termination": "Ni, with Si at 0.65 Å beneath it as cut"}, "method": {"name": "r²SCAN on a slab", "program": "dft", "known_error": "In our r²SCAN tests, work functions were 0.2 eV too low on average and up to 0.7 (37 faces of 16 crystals), and five elements' mean surface energies within 21% of measurement; compounds' are untested."}, "notes": ["The slab has no spin, so any moment that Ni would take up at the face is left out.", "The surface stress is rough: in our test on one face of a metal, it went from 0.8 to 1.9 N/m with the mesh and the thickness.", "The cut breaks 22.8 Hf–Ni (2.81 Å), 22.8 Ni–Si (2.36 Å) and 11.4 Hf–Si (3.03 Å) bonds per nm², for the two new faces together.", "The slab is bare and stoichiometric. A learned potential (PET-OMat) chose its cut and starting positions, from which r²SCAN relaxed it. A reconstruction may have been missed, and no other thickness was tried.", "The values leave out spin–orbit coupling."], "structure": {"cell": {"a": 5.15, "b": 13.583, "c": 6.825}, "sites": [["Hf", "8f", 0, 0.1038, 0.4017], ["Ni", "4a", 0, 0, 0], ["Ni", "8e", 0.25, 0.2709, 0.25], ["Si", "8e", 0.25, 0.4381, 0.25], ["Si", "8f", 0, 0.1815, 0.022]], "relaxed_in": "r²SCAN", "starting_structure": "a calculated one from the Materials Project", "slab": {"atoms": 36, "thickness_A": 13.6, "surface_cell": {"a": 5.15, "b": 6.83, "gamma": 90.0}}}, "values": {"surface_energy_J_per_m2": 2.09, "work_function_eV": 4.47, "tensile_surface_stress_averaged_over_directions_N_per_m": 1.6, "outer_atoms_move_out_from_slab_middle_A": {"Ni": -0.2}}, "ground_state": {"method": "r²SCAN", "program": "dft", "energy_above_hull_meV_per_atom": 0, "magnetic_order": "none"}, "run_times": {"this_property": ["The learned potential PET-OMat, first guess at the structure, which DFT may not use (18 atoms): 9 s on 4 vCPUs (AMD EPYC).", "The learned potential PET-OMat, screening and relaxations of candidate slabs, 3 runs (at most 112 atoms): from 63 s (1 face) to 4.2 min (14 faces) on 16 vCPUs (AMD EPYC), summing to 6.7 min.", "r²SCAN relaxation in a fixed cell, 4 runs (cell with vacuum): from 39 s (36 atoms, 42 k-points, 5 steps) to 2.8 min (36 atoms, 49 k-points, 6 steps) on 16 vCPUs, summing to 7.8 min.", "r²SCAN single point, 8 runs: from 38 s (18 atoms, 1,210 k-points) to 2.3 min (90 atoms, 28 k-points, cell with vacuum) on 16 vCPUs (AMD EPYC), summing to 11 min.", "Together these used 6.7 vCPU-hours.", "These runs were for 4 cuts of its faces together."]}}